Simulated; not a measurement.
{"formula": "C26H32N2O13", "space_group": "C2", "property": "band gap", "method": {"name": "HSE06, without phonons or spin–orbit coupling, but for the values that name the coupling", "program": "dft", "known_error": "In our tests on crystals of molecules or rare-gas atoms, HSE06's gap was 2 to 4.6 eV narrower than our G₀W₀'s and 3.8 narrower than one measured band gap, though 0.3 above one edge of absorption."}, "notes": ["Coordinates of k are in the reciprocal axes of the conventional cell."], "values": {"band_gap_eV": 4.57, "gap_type": "direct", "valence_top_at": "zone-boundary point k = (0, 0, 0.5)", "conduction_bottom_at": "zone-boundary point k = (0, 0, 0.5)", "least_direct_gap_eV": 4.57, "band_gap_with_spin_orbit_eV": 4.57}, "structure": {"cell": {"a": 22.792, "b": 5.103, "c": 12.987, "beta": 117.67}, "sites": [["C", "4c", 0.0044, -0.0089, 0.7257], ["C", "4c", 0.0492, 0.8128, 0.275], ["C", "4c", 0.0715, 0.0885, 0.6387], ["C", "4c", 0.1077, 0.8065, 0.3961], ["C", "4c", 0.1118, 0.7904, 0.1679], ["C", "4c", 0.1121, 0.6084, 0.4731], ["C", "4c", 0.1271, 0.7499, 0.9917], ["C", "4c", 0.1328, 0.9281, 0.0873], ["C", "4c", 0.1564, 1, 0.4335], ["C", "4c", 0.1633, 0.6051, 0.5858], ["C", "4c", 0.1737, 0.6082, 0.8743], ["C", "4c", 0.2083, 0.9979, 0.5461], ["C", "4c", 0.2114, 0.802, 0.6235], ["H", "4c", 0.0256, 0.4222, 0.9763], ["H", "4c", 0.0283, 0.6151, 0.252], ["H", "4c", 0.0433, 0.0756, 0.1414], ["H", "4c", 0.0518, 0.2876, 0.6224], ["H", "4c", 0.0751, 0.4542, 0.4439], ["H", "4c", 0.078, 0.0135, 0.5664], ["H", "4c", 0.1022, 0.1009, 0.0475], ["H", "4c", 0.1184, 0.0859, 0.7187], ["H", "4c", 0.1252, 0.6239, 0.7984], ["H", "4c", 0.1542, 0.155, 0.3744], ["H", "4c", 0.1676, 0.4488, 0.6454], ["H", "4c", 0.1837, 0.9945, 0.1391], ["H", "4c", 0.1818, 0.4059, 0.9048], ["H", "4c", 0.2051, 0.4231, 0.2486], ["H", "4c", 0.2128, 0.6751, 0.8551], ["H", "4c", 0.2463, 0.1483, 0.5743], ["O", "2a", 0, 0.3063, 0], ["O", "4c", 0.025, 0.1845, 0.7857], ["O", "4c", 0.0249, 0.9134, 0.6495], ["O", "4c", 0.0816, 0.599, 0.9402], ["O", "4c", 0.1374, 0.5808, 0.2161], ["O", "4c", 0.177, 0.7776, 0.9661], ["O", "4c", 0.241, 0.2941, 0.2649], ["N", "4c", 0.0662, 0.9113, 0.1877]], "relaxed_in": "r²SCAN+rVV10", "starting_structure": "a measured one from the Crystallography Open Database"}, "ground_state": {"method": "r²SCAN+rVV10", "program": "dft", "energy_above_hull_meV_per_atom": 192, "band_gap_eV": 3.71, "magnetic_order": "none"}, "notes_on_the_results": {"notes": ["The valence bands are as high at Γ, to within 0.01 eV.", "Spin–orbit coupling doesn't change the gap in r²SCAN on this structure, and so is taken not to change HSE06's."]}, "run_times": {"this_property": ["HSE06 single point with band energies (73 atoms, 12 k-points, bands at 3 k-points): 48 s on 32 vCPUs (Intel Xeon).", "r²SCAN single point, 2 runs (73 atoms): 23 s (24 k-points) and 59 s (81 k-points) on 16 vCPUs (Intel Xeon).", "r²SCAN single point with band energies, 2 runs (73 atoms, 24 k-points): 22 s (bands at 44 k-points) and 38 s (bands at 18 k-points) on 16 vCPUs.", "r²SCAN+SOC single point with band energies (73 atoms, 24 k-points, with a search for the band edges over many further k-points): 3.3 min on 16 vCPUs (Intel Xeon).", "Together these used 1.9 vCPU-hours.", "Of these, the runs added for a study of the band edges with spin–orbit coupling (methods run: r²SCAN, r²SCAN+SOC) used 91 vCPU-minutes.", "A calculation may also rest on runs that weren't added for it."]}}